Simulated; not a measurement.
{"formula": "Sc12HfIn3", "space_group": "P4/mmm", "property": "orbital make-up of the electronic states", "method": {"name": "r²SCAN, with Löwdin's projections of the states", "program": "our DFT code", "known_error": "In our tests on 61 crystals, our DFT code and VASP agreed within 0.05 eV on a centre and 1 point on a share nine times in ten, but another choice of orbitals often changes a share by 10 to 60% of itself, and typically moves a centre by 0.1 eV, or by 0.3 for an early metal's d and 0.7 for a metal's p."}, "notes": ["Our DFT code projects the states on free atoms' orbitals, made orthogonal by Löwdin's method, and our own script averages over energy, so counts and shares are approximate.", "A shell's centre is the mean energy of the middle 80% of its filled states, over all its element's atoms, and its marks are the means around their 10% and 90% points. Its count includes its share of the bonds, so a formally empty shell has one too.", "Energies are from the Fermi level, and states are counted down to −17 eV. A shell may have gaps between its marks, so its centre is a mean and needn't be a level. Weight in a distant band can pull a mark far out, and the centre too.", "Densities of states are of both spins, and are converged to about 5%, except beside narrow peaks and in dips. Those at the Fermi level are averaged over about 0.1 eV, so beside a steep edge they take in its tail.", "The rest of the states lies in shells that aren't named, such as most elements' outer s, or in no orbital, as between the atoms. Most metals' empty p shells aren't projected on, so their neighbours' counts and shares take in part of that weight.", "The d shell of Sc is wide enough to take in part of the neighbours' states, so its weight in the filled states and at the Fermi level can be too high.", "These states are calculated without spin–orbit coupling, which would split Hf 5d and In 5p.", "The remaining notes are on the crystal's structure and ground state.", "r²SCAN can give a metal moments that are too large, or that the real one lacks, and can choose the wrong order."], "caution": "The crystal's structure or ground state is in some doubt; see the notes after the results.", "structure": {"cell": {"a": 4.538, "c": 18.189}, "sites": [["Sc", "1a", 0, 0, 0], ["Sc", "1b", 0, 0, 0.5], ["Sc", "2g", 0, 0, 0.2544], ["Sc", "4i", 0, 0.5, 0.1253], ["Sc", "4i", 0, 0.5, 0.3757], ["Hf", "1c", 0.5, 0.5, 0], ["In", "1d", 0.5, 0.5, 0.5], ["In", "2h", 0.5, 0.5, 0.2518]], "relaxed_in": "r²SCAN", "starting_structure": "a calculated one from the Alexandria database"}, "values": {"filled_shells": {"Sc 3d": {"electrons_per_atom": 1.8, "centre_eV": -1.0, "lower_mark_eV": -2.9, "upper_mark_eV": -0.2}, "Hf 5d": {"electrons_per_atom": 3.2, "centre_eV": -0.89, "lower_mark_eV": -2.1, "upper_mark_eV": -0.2}, "In 5s": {"electrons_per_atom": 1.3, "centre_eV": -5.85, "lower_mark_eV": -6.8, "upper_mark_eV": -3.5}, "In 5p": {"electrons_per_atom": 2.9, "centre_eV": -1.9, "lower_mark_eV": -3.6, "upper_mark_eV": -0.7}}, "states_at_the_fermi_level_per_eV_per_atom": 0.71, "mean_states_per_eV_per_atom_in_ranges_from_the_fermi_level": {"−1.5 to 0 eV": 1.07, "−0.3 to 0 eV": 1.04, "0 to 0.3 eV": 0.81, "0 to 1.5 eV": 1.2}, "shares_at_the_fermi_level_percent": {"Sc 3d": 75, "Hf 5d": 9, "In 5p": 5, "the rest": 11}, "states_at_the_fermi_level_per_eV_per_atom_of_its_element": {"Sc 3d": 0.71, "Hf 5d": 0.98, "In 5s": 0.009, "In 5p": 0.2}}, "ground_state": {"method": "r²SCAN", "program": "our DFT code", "energy_above_hull_meV_per_atom": 44, "magnetic_order": "ferromagnetic", "kind_of_order_is_decided_in_this_method": false}, "notes_on_the_results": {"notes": ["Within 1.5 eV of the Fermi level the density of states, per eV and atom and averaged over about 0.1 eV, is highest (1.58) at +0.90 eV. Within 1.5 eV of the Fermi level it is lowest (0.66) at the lower end of that range.", "The remaining notes are on the crystal's structure and ground state.", "The magnetic order is undecided, since the lowest states are too close to rank with confidence."]}, "run_times": {"this_property": ["Our DFT code, r²SCAN single point with density of states (16 atoms, 192 k-points, 900-point k-mesh for the density of states, spin-polarised): 1.7 min on 16 vCPUs (AMD EPYC)."]}}